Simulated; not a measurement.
{"material": "amorphous Ge₃₄Sb₂₀Te₃₀S₁₆", "family": "selector and phase-change alloys", "design": {"base": "Ge", "second": "Te", "second_percent": 30, "third": "Sb", "third_percent": 20, "fourth": "S", "fourth_percent": 16}, "nominal_atomic_percent": {"Ge": 34.0, "S": 16.0, "Sb": 20.0, "Te": 30.0}, "method": "A learned potential (a NEP) cooled 6 melts of about 100 atoms (starting temperature 1200 K) at 0.7 K/ps, under 0.3 GPa, and another, PET-MAD, annealed them. r²SCAN+rVV10 then relaxed each glass's atoms and volume at 0 K. The melts were cooled under a load, which was chosen to bring six trial glasses near their measured densities. So fast a quench leaves more disorder than a real glass has, and the composition may really crystallise or unmix. The cells were relaxed in r²SCAN+rVV10 at one k-point, without spin, first by VASP and then more tightly by our DFT code, which moved a cell's atoms by up to 0.14 Å. The density, the neighbours, the spectrum and HSE06's levels are our DFT code's, of the cells as it left them. The moduli, the formation energy and any dielectric constant are VASP's, of the cells as VASP had left them. A cell counts as relaxed if no force is over 0.15 eV/Å. A learned potential proposes how the ions follow a strain or a field, and directions in which it slides are pinned. That can leave one cell's modulus a fifth too high. The moduli are Voigt's averages, an upper bound. Neighbours are counted within 0.4 Å of the sum of their covalent radii but not across four-membered rings, and their means are over the atoms. The mean bond length averages each kind of bond's median. The formation energy is from the elements' crystals and molecules, whose runs had their own cutoff and k-meshes, with no correction. The electrons' responses are plain r²SCAN's. The spectrum is our DFT code's, of independent electrons on a 2×2×2 mesh, with the empty bands raised by HSE06's shift. Tauc's line is fitted where α is 100,000 to 400,000 per cm. The index is at 1550 nm, from that spectrum alone. The index leaves out the defects' absorption, below the Tauc gap or under 0.25 eV in r²SCAN. A nearly gapless cell's index can be a fifth from the others'. In plain r²SCAN the mean gap of the cells is 0.46 eV at Γ, but 0.25 eV on the spectrum's mesh, so a gap at Γ can overstate a cell's band gap.", "check_against_measurements": {"summary": "Against measurements on chalcogenide films and glasses, this method's mean error, and its root-mean-square error in a change, were: density 3% low and 4% (32 cases, and 1 with no value); Young's modulus 14% low and 20% (32 cases); index 7% high and 11% (18 cases); dielectric constant κ 4% high and 24% (8 cases, and 2 with no value); Tauc gap 22% low and 29% (27 cases). Over amorphous materials of all sorts, they were 1% high and 2% for 50 bond lengths, and 1% high and 13% for 53 coordination numbers. Between like materials the Tauc gap did no better than predicting no change. There were too few cases to judge dielectric constant κ. No formation energy or thermal conductivity was compared. The check didn't have our DFT code's relaxation, spectra and levels, so the errors with those are untested.", "properties": {"density": {"bar": "met", "least_change_taken_as_resolved": "10%"}, "Young's modulus": {"bar": "missed, with an error in a change of 20%, against a bar of 13% and 44% for predicting no change", "least_change_taken_as_resolved": "22%"}, "refractive index": {"bar": "missed, with an error in a change of 11%, against a bar of 3.5% and 22% for predicting no change", "least_change_taken_as_resolved": "13%"}, "mean bond length": {"bar": "missed, with an error in a change of 2.7% among films, against a bar of 2% and 22% for predicting no change", "least_change_taken_as_resolved": "4%"}, "mean coordination number": {"bar": "missed, with an error in a change of 13% (15% among films), against a bar of 10% and 69% for predicting no change", "least_change_taken_as_resolved": "17%"}}, "failed": {"Tauc gap, between like materials": "an error in a change of 29%, against a bar of 9% and 24% for predicting no change"}}, "density_g_per_cm3": {"mean": 5.183, "standard_error": 0.038, "cells": 6}, "youngs_modulus_gpa": null, "refractive_index": null, "tauc_gap_ev": {"mean": 0.482, "standard_error": 0.061, "cells": 6}, "mean_coordination": {"mean": 2.963, "standard_error": 0.018, "cells": 6}, "mean_bond_length_angstrom": {"mean": 2.638, "standard_error": 0.005, "cells": 6}, "formation_energy_ev_per_atom": {"mean": -0.004, "standard_error": 0.002, "cells": 6}, "reuss_lower_bound_on_youngs_modulus_gpa": null, "neighbours": {"Ge": {"Ge": {"number": 0.931, "median_distance_angstrom": 2.516}, "S": {"number": 0.858, "median_distance_angstrom": 2.297}, "Sb": {"number": 0.49, "median_distance_angstrom": 2.707}, "Te": {"number": 1.387, "median_distance_angstrom": 2.692}}, "S": {"Ge": {"number": 1.823, "median_distance_angstrom": 2.297}, "Sb": {"number": 0.365, "median_distance_angstrom": 2.488}}, "Sb": {"Ge": {"number": 0.833, "median_distance_angstrom": 2.707}, "S": {"number": 0.292, "median_distance_angstrom": 2.488}, "Sb": {"number": 0.867, "median_distance_angstrom": 2.909}, "Te": {"number": 1.233, "median_distance_angstrom": 2.909}}, "Te": {"Ge": {"number": 1.572, "median_distance_angstrom": 2.692}, "Sb": {"number": 0.822, "median_distance_angstrom": 2.909}}}, "spectrum": {"note": "Near and below the gap it includes the defect states that so fast a quench leaves. There one cell's transition can dominate, and so coarse a mesh can exaggerate it. Points that those lowest transitions dominate are left out.", "photon_energy_ev": [1.0, 1.5, 2.0, 2.5, 3.0, 3.5], "epsilon_2": [8.287, 10.809, 13.617, 15.472, 15.673, 15.197]}, "each_cells_hse06_gap_between_levels_at_gamma_ev": [0.714, 0.59, 0.621, 0.588, 0.63, 0.89], "hse06_shift_of_the_spectrum_ev": 0.267, "each_cells_refractive_index": [4.541, 4.518, null, 4.32, 4.628, 4.198], "notes_on_the_results": {"why_null": "Values of refractive_index and each_cells_refractive_index that aren't known to be sound are left out. Values of youngs_modulus_gpa and reuss_lower_bound_on_youngs_modulus_gpa that aren't known to be sound are left out.", "remarks": ["Cell 2 gave no response to a field. The electrons didn't reach self-consistency.", "Cell 3 gave no response to a field. As VASP had left it, its gap in r²SCAN is under 0.25 eV on the spectrum's finer mesh, which is too narrow for a finite field, and its response is left out.", "Cell 4 gave no response to a field. As VASP had left it, its gap in r²SCAN is under 0.25 eV, which is too narrow for a finite field.", "HSE06's highest filled and lowest empty levels at Γ may be a defect's.", "HSE06's shift is how much further apart it puts the six levels on each side of the gap, on average, than r²SCAN does.", "Tauc's line is fitted to the cells' mean r²SCAN spectrum of independent electrons, raised by HSE06's shift, where α is 100,000 to 400,000 cm⁻¹.", "The cells that have a spectrum have a mean density of 5.183 g/cm³."]}, "run_times": ["melt and quench on a learned NEP in LAMMPS, and an anneal on PET-MAD-S 1.6, 6 runs (100 atoms): 1,198 to 1,235 s each on 4 vCPUs (AMD EPYC).", "r²SCAN+rVV10 relaxation in our DFT code, 6 runs (100 atoms): 72 to 259 s each on 8 vCPUs (AMD EPYC, Intel Xeon).", "r²SCAN optical spectrum and HSE06 levels in our DFT code, 6 runs (100 atoms): 136 to 198 s each on 16 vCPUs (AMD EPYC, Intel Xeon)."]}